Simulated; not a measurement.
{"formula": "Pb3O4", "space_group": "P4_2/mbc", "property": "band gap", "method": {"name": "HSE06, without phonons or spin–orbit coupling, but for the values that name the coupling", "program": "dft", "known_error": "In our tests on 150 semiconductors to which it gave 1 to 4 eV, HSE06 missed the measured gap by 0.3 eV on average, and was up to about 1 eV too narrow in ionic ones."}, "notes": ["The change that spin–orbit coupling makes to the gap is from HSE06 made self-consistent with it."], "structure": {"cell": {"a": 8.903, "c": 6.629}, "sites": [["Pb", "4d", 0, 0.5, 0.25], ["Pb", "8h", 0.1453, 0.1641, 0], ["O", "8g", 0.329, 0.829, 0.25], ["O", "8h", 0.0946, 0.6341, 0]], "relaxed_in": "r²SCAN", "starting_structure": "a measured one from the Crystallography Open Database"}, "values": {"band_gap_eV": 2.09, "gap_type": "indirect", "valence_top_at": "M", "conduction_bottom_at": "Γ", "least_direct_gap_eV": 2.16, "least_direct_gap_at": "Γ", "band_gap_with_spin_orbit_eV": 2.04, "least_direct_gap_with_spin_orbit_eV": 2.08}, "measured": ["The measured optical gap is 2.14 eV, at an unstated temperature, by diffuse reflectance, on a film, taken here to be of the form with space group P4_2/mbc (Panetta et al., Materials, 2018).", "A measured optical gap includes the effect of vibrations, which usually narrow it, by as much as 1 eV in the widest gaps. The exciton's binding lowers it too, and only some calculations include that. It can lie above a calculated one where the gap is indirect or forbidden, or where it is read from a Tauc plot, which depends on the kind of transition that is assumed.", "Measured: band gap 2.1 eV (n-type).", "Measured: band gap 2.1 eV (diffuse reflectance spectroscopy).", "Measured: band gap 2.25 eV (red lead)."], "ground_state": {"method": "r²SCAN", "program": "dft", "energy_above_hull_meV_per_atom": 0, "band_gap_eV": 1.53, "band_gap_with_spin_orbit_eV": 1.48, "magnetic_order": "none"}, "notes_on_the_results": {"notes": ["The remaining notes are on the crystal's structure and ground state.", "The crystal's relaxation began in space group Pbam with 28 atoms in the primitive cell, and ended within 0.03 Å of the higher symmetry of space group P4_2/mbc."]}, "run_times": {"this_property": ["HSE06 single point (28 atoms, 16 k-points): 4.7 min on 16 vCPUs (Intel Xeon).", "HSE06 single point with band energies (28 atoms, 12 k-points, bands at 1 k-point): 2.3 min on 16 vCPUs (AMD EPYC).", "HSE06+SOC single point with band energies (28 atoms, 12 k-points, bands at 1 k-point): 37 min on 8 vCPUs (AMD EPYC).", "Together these used 6.8 vCPU-hours."]}}